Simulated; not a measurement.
{"formula": "Al2O3", "space_group": "Pm", "property": "band gap", "method": {"name": "HSE06, without phonons or spin–orbit coupling, but for the values that name the coupling", "program": "dft"}, "notes": ["Coordinates of k are in the reciprocal axes of the conventional cell."], "values": {"band_gap_eV": 6.27, "gap_type": "indirect", "valence_top_at": "zone-boundary point k = (0, 0, 0.5)", "conduction_bottom_at": "Γ", "least_direct_gap_eV": 6.33, "least_direct_gap_at": "Γ", "band_gap_with_spin_orbit_eV": 6.27}, "measured": ["Measured on Al2O3 (phase not stated): band gap 9.0 eV.", "Measured on Al2O3 (α, R-3c): band gap 8.8 eV (300 K).", "Measured on Al2O3 (R-3c): band gap 9.57 eV (at an unstated temperature, by vacuum ultraviolet spectroscopy).", "Measured on Al2O3 (R-3c): band gap 8.8 eV.", "Measured on Al2O3 (phase not stated): band gap 8.8 eV (approximate).", "Measured on Al2O3 (sapphire, R-3c): band gap 8.86 eV (perpendicular orientation)."], "structure": {"cell": {"a": 7.202, "b": 3.043, "c": 7.588, "beta": 90.67}, "sites": [["Al", "1a", 0, 0, 0], ["Al", "1a", 0.0466, 0, 0.442], ["Al", "1a", 0.6201, 0, 0.8973], ["Al", "1a", 0.621, 0, 0.2832], ["Al", "1b", 0.3072, 0.5, 0.1398], ["Al", "1b", 0.8223, 0.5, 0.6509], ["O", "1a", 0.1584, 0, 0.2422], ["O", "1a", 0.4294, 0, 0.0456], ["O", "1a", 0.7755, 0, 0.1], ["O", "1a", 0.7873, 0, 0.4688], ["O", "1a", 0.8751, 0, 0.7879], ["O", "1b", 0.0633, 0.5, 0.5509], ["O", "1b", 0.1165, 0.5, 0.9778], ["O", "1b", 0.4982, 0.5, 0.3134], ["O", "1b", 0.5997, 0.5, 0.7742]], "relaxed_in": "r²SCAN", "starting_structure": "a calculated one from the Materials Project"}, "ground_state": {"method": "r²SCAN", "program": "dft", "energy_above_hull_meV_per_atom": 114, "band_gap_eV": 5.21, "magnetic_order": "none"}, "notes_on_the_results": {"notes": ["Spin–orbit coupling doesn't change the gap in r²SCAN on this structure, and so is taken not to change HSE06's.", "The remaining notes are on the crystal's structure and ground state.", "The crystal's relaxation began in space group Pm with 30 atoms in the primitive cell, and ended within 0.03 Å of a smaller cell in that group.", "The crystal lies 114 meV per atom above another structure of this formula, a measured one (COD 2300448) in space group R-3c."], "on_the_method": {"known_error": "In our tests on 19 crystals other than halides to which it gave over 6 eV, HSE06 missed the measured gap, mostly an edge of absorption, by 0.65 eV on average, and was usually too narrow."}}, "run_times": {"this_property": ["HSE06 single point with band energies (15 atoms, 36 k-points, bands at 3 k-points): 19 s on 16 vCPUs (Intel Xeon).", "r²SCAN+SOC single point with band energies (15 atoms, 60 k-points, with a search for the band edges over many further k-points): 31 s on 16 vCPUs (Intel Xeon).", "Together these used 13 vCPU-minutes.", "Of these, the runs added for a study of the band edges with spin–orbit coupling (methods run: r²SCAN+SOC) used 8.3 vCPU-minutes.", "A calculation may also rest on runs that weren't added for it."]}}